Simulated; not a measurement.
{"formula": "Cu2HgGeSe2S2", "space_group": "C2", "property": "point defect", "of": {"defect": "Hg vacancy"}, "method": {"name": "HSE06 supercell at one k-point, with the atoms held where r²SCAN left them after a search in PBEsol, and corrected for its size", "program": "VASP 6.6.1, with our DFT code for the band gap and the permittivities, our DFT code for the step to the valence-band top, and pydefect 0.10.1 for the correction", "known_error": "This sort of defect wasn't checked systematically, but donors' levels deeper than 0.1 eV were 0.3 eV from measured ones on average, and anion vacancies' 0.5 eV; those tests had no host whose gap r²SCAN closes. Any check of this hybrid's levels against measurement, here or in the notes, used r²SCAN's step from the supercell's highest filled level to the valence-band top. None was repeated with the hybrid's own step, which is used here. That step is calculated in our DFT code, and is taken to be the same in VASP."}, "notes": ["Charges from +2 to −2 were calculated, in a supercell of 48 atoms whose images lie 10.4 Å apart. There, at one mean-value k-point, away from Γ, VASP relaxed 20 defect structures with PBEsol, and then, with r²SCAN, the best at each charge that the defect held. A relaxation stops, often at its first step in the second functional, once it is predicted to gain under 4 meV more in the first or 8 meV in the second, and that gain is counted. One that runs out of steps may have up to 50 meV left. The size correction (after Kumagai and Oba) uses a static permittivity of 13.8 to 16.2 by axis, from our DFT code's perturbation theory with r²SCAN. That functional gives this crystal a direct gap of only 0.06 eV, so the permittivity is a rough one, from a coarse k-mesh that avoids the points of high symmetry.", "At a charge of 0 or above, the vacancy's holes can bond the anions around it in many ways. So further starting structures brought those anions together, or moved one towards the empty site. The most promising new structures, if any, were also relaxed in r²SCAN, and count where it finds them clearly lower. A still lower one isn't ruled out.", "The remaining notes are on the crystal's structure and ground state.", "The ground state's two gaps alone don't show whether spin–orbit coupling has inverted the bands.", "r²SCAN puts Cu's and Ag's filled d levels too high, so such a compound's gap is typically 0.6 to 1.1 eV too narrow, and can close."], "caution": "Some of these results are doubtful; see the notes after them.", "values": {"host_band_gap_eV": 0.76, "stable_charges": [0, -1, -2], "further_charges_may_be_stable": true, "transition_levels": [{"charges": "0/-1", "above_valence_band_eV": null, "below_conduction_band_eV": null}, {"charges": "-1/-2", "above_valence_band_eV": null, "below_conduction_band_eV": null}]}, "structure": {"cell": {"a": 12.11, "b": 5.64, "c": 5.656, "beta": 117.1}, "sites": [["Cu", "4c", 0.2505, 0, 0.2803], ["Hg", "2a", 0, 0.5024, 0], ["Ge", "2b", 0, 0.0176, 0.5], ["Se", "4c", 0.1398, 0.7805, 0.8652], ["S", "4c", 0.1323, 0.234, 0.4036]], "relaxed_in": "r²SCAN", "starting_structure": "a calculated one from the Open Quantum Materials Database"}, "ground_state": {"method": "r²SCAN", "program": "our DFT code", "energy_above_hull_meV_per_atom": 19, "magnetic_order": "none"}, "notes_on_the_results": {"notes": ["VASP then ran HSE06 on two of the defect's structures and on the perfect cell, with the atoms held. Those are the states that were stable in r²SCAN or might become so, and the hybrid hasn't tested any other charge. The valence-band top is the perfect cell's highest level, moved by HSE06's own step from its k-point to the true top, and the gap of 0.8 eV is HSE06's by our DFT code. Spin–orbit coupling is left out, and may narrow that gap by up to a few tenths of an eV. The step from the perfect cell's highest filled level to the valence-band top is 0.26 eV, by two HSE06 runs in our DFT code on r²SCAN's structures: the perfect supercell at its one k-point, and the crystal's own cell on a k-mesh. Having only one k-point shifts that level, usually downwards through the exact exchange, and counting the step from it cancels that error.", "A carrier is widely spread in the hybrid. In so small a cell its exchange with itself and the size correction then make its level too deep, so that isn't settled. In our tests such acceptors came out 0.15 to 0.35 eV deeper than measured.", "As the Fermi level rises through the gap, the defect's charge goes from 0 to −1, then −2. (0/−1) isn't settled: at a charge of 0, a further hole may well be held like the one before it, but this method can't show by how much. (−1/−2) isn't settled, and came out 0.27 eV above the valence-band top and 0.48 eV below the conduction-band bottom. It isn't known whether the defect can turn positive.", "Counting from the valence-band top, the study from r²SCAN's energies, in the same gap, has (0/−1) shallow, about 0.021 eV from the valence-band top by a hydrogen-like model; (−1/−2) shallow, about 0.085 eV from the valence-band top by a hydrogen-like model.", "At a charge of −2, its 2 nearest S (at first 2.60 Å away) move about 0.15 Å inwards, and its 2 nearest Se (at first 2.66 Å away) move about 0.25 Å inwards. At a charge of −1, with one unpaired electron and 46% of the atoms' spin on two Se and five Cu, its 2 nearest S (at first 2.60 Å away) move about 0.15 Å inwards, and its 2 nearest Se (at first 2.66 Å away) move about 0.25 Å inwards.", "At a charge of −1 a carrier has a wide orbital, which in so small a cell gains up to 0.13 eV too much by exchange with itself, so it may be bound that much less.", "Separate calculations, on this crystal or similar ones, suggest that, at a charge of 0, −1 or −2, the vacancy may have a lower structure than this search found, in which an atom of another element has left its own site for the empty one. So a level may be off by some tenths of an eV. The values and notes are for the structures that were found, which may persist behind a barrier that wasn't calculated."]}, "run_times": {"this_property": ["Our DFT code, r²SCAN single point (8 atoms, 60 k-points): 12 s on 4 vCPUs (AMD EPYC).", "Our DFT code, HSE06 single point with band energies, 2 runs (8 atoms, 5×5×5 k-mesh): 2.3 min (bands at 1 k-point) and 3.5 min (bands at 5 k-points) on 16 vCPUs (AMD EPYC).", "Our DFT code, HSE06 single point (8 atoms, 5×5×5 k-mesh): 1.7 min on 16 vCPUs (AMD EPYC).", "Our DFT code, r²SCAN single point with band energies (8 atoms, 5×5×5 k-mesh, bands at 4 k-points): 12 s on 4 vCPUs (AMD EPYC).", "Our DFT code, r²SCAN DFPT permittivity and Born charges with their ground state (8 atoms, 48 k-points): 2.6 min on 16 vCPUs (AMD EPYC).", "Our DFT code, r²SCAN DFPT Γ-point phonons with their ground state (8 atoms, 48 k-points): 14 min on 16 vCPUs (AMD EPYC).", "pydefect, finite-size charge corrections, 17 runs: 2 to 3 s each on 4 vCPUs (AMD EPYC), summing to 37 s.", "Our DFT code, HSE06 single point of the perfect supercell for the step to the valence-band top (48 atoms, 1 k-point): 16 s on 16 vCPUs (Intel Xeon).", "Our DFT code, HSE06 single point with band edges for the step to the valence-band top (8 atoms, 125 k-points): 25 s on 16 vCPUs (Intel Xeon).", "Its runs, timed or not, include those on the perfect crystal, and the semilocal search for the defect's structures."]}}